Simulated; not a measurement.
{"formula": "Th7Rh3", "space_group": "P6_3mc", "property": "relaxed structure and ground state", "method": {"name": "SCAN", "program": "VASP 6.6.1", "in_general": "The crystal is relaxed with density functional theory in VASP, a plane-wave PAW code, using SCAN, a meta-GGA functional, with spin. DFT starts from a learned potential's guess (PET-MAD or PET-OMat) where that lies near the starting structure, and from the starting structure too where the guess goes far. A few collinear magnetic orders are tried wherever a moment survives, and the relaxation keeps the starting symmetry unless such an order lowers it. All this is at 0 K, for perfectly ordered crystals, without zero-point energy, spin–orbit coupling, a Hubbard U or long-range dispersion forces. VASP gives the energies, forces and stresses, and our own optimiser moves the atoms and the cell, with the stress corrected for the finite cutoff."}, "notes": ["Thorium has no stable isotope, so this crystal is radioactive."], "values": {"volume_Å3_per_atom": 26.62, "density_g_per_cm3": 12.06, "formation_energy_eV_per_atom": -0.644, "band_gap_eV": 0.0, "magnetic_order": "none"}, "structure": {"cell": {"a": 9.923, "c": 6.243}, "sites": [["Th", "2b", "1/3", "2/3", 0], ["Th", "6c", 0.1279, 0.8721, 0.178], ["Th", "6c", 0.4576, 0.5424, 0.4694], ["Rh", "6c", 0.1855, 0.8145, 0.7265]], "relaxed_in": "SCAN", "starting_structure": "a measured one from the Crystallography Open Database", "before_relaxation": {"space_group": "P6_3mc", "cell": {"a": 10.028, "c": 6.293}, "sites": [["Th", "2b", "1/3", "2/3", 0], ["Th", "6c", 0.126, 0.874, 0.19], ["Th", "6c", 0.456, 0.544, 0.47], ["Rh", "6c", 0.185, 0.815, 0.75]]}}, "measured": ["Measured at an unlisted temperature: a = 10.028 Å and c = 6.293 Å (Ferro and Rambaldi, Acta Crystallographica 14, 1094, 1961; COD 2310902). The relaxed volume is 2.9% smaller. In the measured cell, the relaxed fractional coordinates put every atom within 0.08 Å of its measured place."], "notes_on_the_results": {"notes": ["Relaxed Th₇Rh₃: space group P6_3mc, 20 atoms in the primitive cell, 26.62 Å³ per atom, 12.06 g/cm³", "Neighbours: Th1 has 3 Rh at 3.06 Å and 12 Th at 3.60 to 3.94 Å. Th2 has 4 Rh (2 at 2.84, 1 at 2.99 and 1 at 3.56 Å) and 11 Th at 3.58 to 3.82 Å. Th3 has 4 Rh (2 at 2.86 and 2 at 3.54 Å, the nearest two 101° apart) and 11 Th at 3.45 to 3.94 Å. Rh has 9 Th (6 at 2.84 to 3.06 and 3 at 3.54 to 3.56 Å).", "Formation energy: −0.644 eV per atom, from fcc Th (space group Fm-3m) and fcc Rh (space group Fm-3m).", "Magnetism: no moments. No lower state came from starting with parallel spins.", "Band gap (SCAN): none, so it is a metal. The density of states at the Fermi level, averaged over about 0.1 eV, is 1.06 per eV per atom."]}, "run_times": {"this_calculation": ["VASP, SCAN single point, 2 runs (20 atoms, light settings): 15 min (80 k-points) and 18 min (12 k-points, spin-polarised) on 4 vCPUs (AMD EPYC).", "VASP, SCAN single point, 2 runs (20 atoms): 7.6 min (80 k-points, spin-polarised, light settings) and 9.2 min (112 k-points) on 16 vCPUs (AMD EPYC).", "The learned potential PET-OMat, finite-difference Hessian to precondition DFT's relaxation, 2 runs (20 atoms): 11 to 13 s each on 4 vCPUs (AMD EPYC).", "VASP, SCAN relaxation, 2 runs (20 atoms): 18 min (45 k-points, 5 steps) and 27 min (112 k-points, 4 steps) on 16 vCPUs (AMD EPYC).", "VASP, SCAN single point with band energies (20 atoms, 112 k-points, bands at 52 k-points): 31 min on 16 vCPUs (AMD EPYC).", "Together these used 27 vCPU-hours."]}}